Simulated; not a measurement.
{"formula": "CaLaCrTiO6", "space_group": "Pc", "property": "spontaneous polarisation and its reversal", "method": {"name": "r²SCAN+U (U = 1 eV on Cr and 1.4 eV on Ti), with a search for a non-polar structure from which the Berry phase could be followed, at 0 K", "program": "The DFT code, with our own scripts for that search", "known_error": "The search can miss a real ferroelectric, as in our tests it did NaNO₂, which reverses by turning its groups."}, "notes": ["The remaining notes are on the crystal's structure and ground state.", "In our tests on oxides, the gap in r²SCAN with a U missed measured ones by 0.5 eV on average, and was about as often too wide as too narrow.", "r²SCAN+U can choose the wrong magnetic order, or give one to a crystal that really has none."], "values": {"spontaneous_polarisation_μC_per_cm2": null, "switching_barrier_upper_bound_meV_per_atom": null, "polar_well_depth_upper_bound_meV_per_atom": null, "ideal_switching_field_upper_bound_MV_per_cm": null}, "structure": {"cell": {"a": 5.449, "b": 5.483, "c": 9.446, "beta": 125.23}, "sites": [["Ca", "2a", 0, 0.2113, 0], ["La", "2a", 0.4877, 0.2764, 0.5009], ["Cr", "2a", 0.7414, 0.2509, 0.2499], ["Ti", "2a", 0.2432, 0.25, 0.7515], ["O", "2a", 0.0602, 0.0304, 0.2857], ["O", "2a", 0.4128, 0.4658, 0.2102], ["O", "2a", 0.4869, 0.0322, 0.7157], ["O", "2a", 0.5663, 0.2625, 0.9985], ["O", "2a", 0.9279, 0.2328, 0.502], ["O", "2a", 0.9963, 0.4611, 0.7896]], "relaxed_in": "r²SCAN+U (U = 1 eV on Cr and 1.4 eV on Ti)", "starting_structure": "a calculated one from the Materials Project"}, "ground_state": {"method": "r²SCAN+U", "program": "dft", "energy_above_hull_meV_per_atom": 2, "magnetic_order": "antiferromagnetic"}, "notes_on_the_results": {"notes": ["No polarisation is given. It would be the change from a non-polar structure that lies halfway between the crystal and a copy with its whole polarisation reversed. No such structure was found in the crystal's own cell that the atoms could reach by moving directly, without colliding. A non-polar structure that leads to no such copy may still lie nearby. Each atom is taken straight to a nearby place of its kind in the reversed copy, so routes on which a group turns far, and most on which layers slide, aren't tried. Nor are those in which spins turn over, or electrons hop between atoms."]}}